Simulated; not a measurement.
{"formula": "In2NpCl4F2", "space_group": "C2/m", "property": "magnetic ordering temperature, exchange couplings and magnons", "method": {"name": "r²SCAN+rVV10 fit to collinear orders' energies, with a classical Monte Carlo", "program": "The DFT code and UppASD 6.0.2", "known_error": "Our tests had too few crystals with such spins to give its error."}, "notes": ["These values belong to the calculated collinear order, which may well not be the real one, and another order would have others.", "The couplings are from the energies of collinear orders, with the relaxed crystal held. 18 runs were made, in cells of up to 36 atoms. The k-meshes have 12 to 24 points.", "The Curie–Weiss temperature is much rougher than an ordering temperature, and can have the wrong sign where couplings compete.", "With the same couplings, quantum spins S would have mean-field and Curie–Weiss temperatures (S + 1)/S times as large as these classical ones.", "The remaining notes are on the crystal's structure and ground state.", "A partly filled 5f shell has several states in r²SCAN, and a calculation can end in one that is up to 0.1 eV per atom above the lowest, with another gap and another ranking of the magnetic orders.", "The ground state's moments on neptunium are the spins alone, without the orbital moments that spin–orbit coupling brings. The real moments on neptunium, and their order, may be quite different, or they may vanish.", "r²SCAN puts the filled 5f levels of neptunium too high and the empty ones too low, so the real gap may be much wider than r²SCAN's, as it was by 1.5 to 2 eV in our tests of three dioxides.", "r²SCAN+rVV10 can choose the wrong magnetic order, or give one to a crystal that really has none."], "caution": "Some of these results are doubtful; see the notes after them.", "structure": {"cell": {"a": 11.181, "b": 7.422, "c": 5.526, "beta": 99.5}, "sites": [["In", "4i", 0.3187, 0, 0.6584], ["Np", "2a", 0, 0, 0], ["Cl", "8j", 0.1122, 0.2506, 0.7841], ["F", "4i", 0.1467, 0, 0.2954]], "relaxed_in": "r²SCAN+rVV10", "starting_structure": "a calculated one from the Alexandria database"}, "values": {"curie_temperature_K": null}, "ground_state": {"method": "r²SCAN+rVV10", "program": "dft", "energy_above_hull_meV_per_atom": 157, "magnetic_order": "ferromagnetic", "kind_of_order_is_decided_in_this_method": false}, "notes_on_the_results": {"notes": ["Because of the f moments of Np, none of the figures below is given as a value.", "They are fitted to E = −Σ J e·e over pairs of unit vectors, so a positive J favours parallel spins. There are 6 couplings, out to 9.3 Å, which take in those of longer bonds. Of the couplings, 1 is too small to tell from none, and taken as none. The fit misses the energies by 0.00 meV per spin, where those energies span 0.33 meV per spin. The spins are Np 3.0 μB, by the orders' net moments. Spin–orbit coupling is left out, and the functional describes the f moments of Np badly, so what follows may be far from the truth. One of the orders lies 0.05 meV per spin below the calculated order.", "The chief couplings in meV, each with the first atom's number of such neighbours: Np–Np −0.03 (2 at 5.53 Å), +0.07 (4 at 6.71 Å), +0.06 (2 at 7.42 Å), 0.00 (4 at 8.08 Å), 0.00 (4 at 9.26 Å).", "All of one atom's couplings add up to: Np +0.34 meV.", "Cooled in UppASD, the model ends in another collinear order, 0.06 meV per spin below this order. That gain is 24.9% of the cooled state's energy. In that state the Np–Np pairs at 5.53 Å that are parallel in this order have a mean cosine of −1.00, and the Np–Np pairs at 9.26 Å that are parallel in this order have a mean cosine of −1.00.", "In a classical Monte Carlo (UppASD) the cooled state orders at 1.2 K, against 1.7 K in mean field. That state isn't the collinear order that was calculated. The Curie–Weiss temperature is +1.3 K for these classical spins.", "The remaining notes are on the crystal's structure and ground state.", "The crystal's relaxation moved far from the starting structure.", "The magnetic order is undecided, since the lowest states are too close to rank with confidence.", "The gap depends on the order: in r²SCAN+rVV10 and on the same k-points, another state, with opposed spins and no net moment, has a gap that is 0.08 eV wider."]}, "run_times": {"this_property": ["r²SCAN+rVV10 single point, 18 runs (spin-polarised): from 27 s (18 atoms, 24 k-points) to 2.5 min (36 atoms, 12 k-points) on 16 vCPUs, summing to 19 min.", "UppASD, classical Heisenberg Monte Carlo temperature scan with the model's ground state (1 spin and 8 couplings per cell, supercells of some thousands of spins): 21 s on 16 vCPUs (AMD EPYC).", "Together these used 5.2 vCPU-hours."]}}